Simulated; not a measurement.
{"formula": "Mn3Ge", "space_group": "P6_3/mmc", "property": "shifts of the vibrations at Γ with pressure", "method": {"name": "harmonic modes at Γ, from force constants by displacements in r²SCAN, in cells with 2% less and more volume, with the shape and atoms relaxed, in the same magnetic order", "program": "The DFT code, with our own scripts for the modes and their slopes", "known_error": "In our only test on a metal, Sb, the slope was nearly twice the measured one, while in 14 insulators without moments, half of 62 measured slopes, all under 10 cm⁻¹ per GPa, were met within 0.4."}, "notes": ["A Grüneisen parameter is −d ln ν/d ln V, and a slope is that times the frequency over the bulk modulus, both at zero pressure and 0 K.", "In our tests, two codes' Grüneisen parameters differed by up to 0.15 for lines above 170 cm⁻¹, and mostly by up to 0.4 for those from 90 to 150, and none under 90 was compared. For a line near 90 cm⁻¹ that pressure softens fast, they were −5.9 and −4.4.", "The magnetic order lowers the symmetry, and so splits some lines. Their means are given.", "The k-points can move a metal's low modes far: in our tests a denser mesh raised one by half in one metal, and made a large imaginary one real in another.", "The remaining notes are on the crystal's structure and ground state.", "A real form can lie above another if it is made at high pressure or temperature. DFT can also misrank two forms, as r²SCAN puts rutile above anatase, and hcp Co above bcc.", "r²SCAN can give a metal moments that are too large, or that the real one lacks, and can choose the wrong order.", "r²SCAN's large moments on Mn made several metals' volumes over 5% too large in our tests."], "caution": "Some of these results are doubtful; see the notes after them.", "structure": {"cell": {"a": 5.35, "c": 4.41}, "sites": [["Mn", "6h", 0.8339, 0.6678, 0.25], ["Ge", "2c", "1/3", "2/3", 0.25]], "relaxed_in": "r²SCAN", "starting_structure": "a calculated one from the Materials Project"}, "values": {"highest_mode_slope_cm-1_per_GPa": 5.0, "highest_mode_gruneisen_parameter": 1.35, "least_gruneisen_parameter_of_modes_from_50_cm-1": null, "modes": [{"frequency_cm-1": 105, "symmetry": "E2g", "allowed_in": "Raman", "gruneisen_parameter": 0.9, "slope_cm-1_per_GPa": 1.4, "kinetic_energy_and_motion": "Mn 97%"}, {"frequency_cm-1": 132, "symmetry": "A2g", "allowed_in": "neither Raman nor infrared", "gruneisen_parameter": 2.1, "slope_cm-1_per_GPa": 4.0, "kinetic_energy_and_motion": "Mn 100%"}, {"frequency_cm-1": 144, "symmetry": "E2g", "allowed_in": "Raman", "gruneisen_parameter": 1.0, "slope_cm-1_per_GPa": 2.1, "kinetic_energy_and_motion": "Ge 63%, Mn 37%"}, {"frequency_cm-1": 152, "symmetry": "B1g", "allowed_in": "neither Raman nor infrared", "gruneisen_parameter": 1.2, "slope_cm-1_per_GPa": 2.5, "kinetic_energy_and_motion": "Ge 82%, Mn 18%"}, {"frequency_cm-1": 165, "symmetry": "E1g", "allowed_in": "Raman", "gruneisen_parameter": 1.8, "slope_cm-1_per_GPa": 4.2, "kinetic_energy_and_motion": "Mn 100%"}, {"frequency_cm-1": 178, "symmetry": "E1u", "allowed_in": "infrared", "gruneisen_parameter": 1.36, "slope_cm-1_per_GPa": 3.4, "kinetic_energy_and_motion": "Mn 55%, Ge 45%"}, {"frequency_cm-1": 185, "symmetry": "B1u", "allowed_in": "neither Raman nor infrared", "gruneisen_parameter": 1.55, "slope_cm-1_per_GPa": 4.1, "kinetic_energy_and_motion": "Mn 100%"}, {"frequency_cm-1": 191, "symmetry": "A2u", "allowed_in": "infrared", "gruneisen_parameter": 1.66, "slope_cm-1_per_GPa": 4.5, "kinetic_energy_and_motion": "Ge 69%, Mn 31%; stretches Mn–Ge"}, {"frequency_cm-1": 220, "symmetry": "E2u", "allowed_in": "neither Raman nor infrared", "gruneisen_parameter": 1.51, "slope_cm-1_per_GPa": 4.7, "kinetic_energy_and_motion": "Mn 100%"}, {"frequency_cm-1": 228, "symmetry": "E1u", "allowed_in": "infrared", "gruneisen_parameter": 1.78, "slope_cm-1_per_GPa": 5.8, "kinetic_energy_and_motion": "Mn 75%, Ge 25%; stretches Mn–Ge"}, {"frequency_cm-1": 231, "symmetry": "B2u", "allowed_in": "neither Raman nor infrared", "gruneisen_parameter": 1.25, "slope_cm-1_per_GPa": 4.1, "kinetic_energy_and_motion": "Mn 100%"}, {"frequency_cm-1": 247, "symmetry": "E2g", "allowed_in": "Raman", "gruneisen_parameter": 2.2, "slope_cm-1_per_GPa": 7.7, "kinetic_energy_and_motion": "Mn 66%, Ge 34%; stretches Mn–Ge"}, {"frequency_cm-1": 249, "symmetry": "A1g", "allowed_in": "Raman", "gruneisen_parameter": null, "slope_cm-1_per_GPa": null, "kinetic_energy_and_motion": "Mn 100%"}, {"frequency_cm-1": 259, "symmetry": "B1g", "allowed_in": "neither Raman nor infrared", "gruneisen_parameter": 1.35, "slope_cm-1_per_GPa": 5.0, "kinetic_energy_and_motion": "Mn 82%, Ge 18%; stretches Mn–Ge"}], "bulk_modulus_GPa": 71, "percent_change_of_axes_for_1_percent_of_volume": {"a": 0.35, "c": 0.3}}, "measured": ["Measured: bulk modulus 65.9 GPa (hexagonal kagome, antiferromagnetic, single crystal, 300 K, resonant ultrasound spectroscopy)."], "ground_state": {"method": "r²SCAN", "program": "dft", "energy_above_hull_meV_per_atom": 36, "magnetic_order": "ferrimagnetic"}, "notes_on_the_results": {"notes": ["In frozen waves, with the same functional and other k-points, the mode nearest to the one at 105 cm⁻¹ lies at 118, so that frequency is doubtful.", "In frozen waves, with the same functional and other k-points, the mode nearest to the one at 132 cm⁻¹ lies at 144, so that frequency is doubtful.", "The line at 249 cm⁻¹ moves too unevenly on the two sides to have a single slope. Squeezing and stretching give Grüneisen parameters of 1.54 and 0.92. Any other figure for such a line is the mean of the two sides', and counts as no value.", "If it's really a metal, free electrons largely hide the infrared lines.", "A separate calculation of its harmonic spectrum, by frozen waves, found no imaginary mode at its own wavevectors.", "The remaining notes are on the crystal's structure and ground state.", "Another structure of this formula, one from our own calculations in space group I4/mmm, lies 29 meV per atom below the crystal.", "A non-collinear magnetic order, of which none was calculated, is likely to be lower.", "In its magnetic order, a distortion strains the crystal by up to 0.6% and shifts atoms by up to 0.06 Å, which is averaged out in the structure that is given."]}, "run_times": {"this_property": ["r²SCAN relaxation in a fixed cell, 8 runs (8 atoms, 864 k-points, spin-polarised): from 25 s (3 steps) to 65 s (4 steps) on 16 vCPUs, summing to 4.3 min.", "r²SCAN finite-difference Γ-point phonons with their ground state, 3 runs (8 atoms, 864 k-points, spin-polarised): 8.5 to 9.0 min each on 16 vCPUs (AMD EPYC), summing to 26 min.", "Together these used 8.2 vCPU-hours."]}}